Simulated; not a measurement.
{"formula": "SrZnHf2N4", "space_group": "Cmcm", "property": "effective masses", "method": {"name": "r²SCAN without spin–orbit coupling or phonons, as the bare bands' conductivity masses, averaged over each edge's carriers at 300 K", "program": "The DFT code and BoltzTraP2 26.3.1", "known_error": "In our tests against HSE06 with spin–orbit coupling, r²SCAN's mean masses were 8% off for the electrons of 12 semiconductors and 13% off for the holes of nine, which were mostly too light."}, "notes": ["A carrier's mass is the harmonic mean over directions.", "The distance to the next band is the least at one k-point, among the states within 0.1 eV of the edge.", "Coordinates of k are in the reciprocal axes of the conventional cell."], "values": {"electron_mass_mₑ": 0.56, "electron_masses_by_direction_mₑ": {"along a": 0.29, "along b": 0.86, "along c": 1.4}, "electron_density_of_states_mass_mₑ": 0.7, "effective_density_of_conduction_states_at_300_K_per_cm3": 1.5e+19, "conduction_bottom_at": "zone-boundary point k = (0, 1, 0)", "distance_to_the_next_conduction_band_eV": 0.21, "hole_mass_mₑ": 0.78, "hole_masses_by_direction_mₑ": {"along a": 0.45, "along c": 1.0, "along b": 1.5}, "hole_density_of_states_mass_mₑ": 0.83, "effective_density_of_valence_states_at_300_K_per_cm3": 1.9e+19, "valence_top_at": "Γ", "distance_to_the_next_valence_band_eV": 0.01}, "structure": {"cell": {"a": 3.307, "b": 11.067, "c": 11.354}, "sites": [["Sr", "4c", 0, 0.1017, 0.25], ["Zn", "4c", 0, 0.834, 0.25], ["Hf", "8f", 0, 0.3661, 0.0506], ["N", "4a", 0, 0, 0], ["N", "4c", 0, 0.4301, 0.25], ["N", "8f", 0, 0.2585, 0.6022]], "relaxed_in": "r²SCAN", "starting_structure": "a calculated one from the Alexandria database"}, "ground_state": {"method": "r²SCAN", "program": "dft", "energy_above_hull_meV_per_atom": 0, "magnetic_order": "none"}, "notes_on_the_results": {"notes": ["The remaining notes are on the crystal's structure and ground state.", "At its size, the gap in r²SCAN is typically 20 to 40% too narrow, by our tests, and can be under half the real one."]}, "run_times": {"this_property": ["r²SCAN single point with band energies, 6 runs (16 atoms, 180 k-points): from 16 s (bands at 246 k-points) to 35 s (bands at 68 k-points) on 16 vCPUs (AMD EPYC), summing to 2.1 min.", "BoltzTraP2, band interpolation and Boltzmann transport (16 atoms, 6 bands, 724 irreducible k-points): 26 s on 4 vCPUs (Intel Xeon).", "Together these used 36 vCPU-minutes."]}}